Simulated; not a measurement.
{"material": "amorphous Si₈₀H₂₀ at 2.196 g/cm³", "family": "covalent amorphous films", "design": {"base": "Si", "second": "H", "second_percent": 20, "third": null, "third_percent": 0, "fourth": null, "fourth_percent": 0, "packing": 98}, "nominal_atomic_percent": {"H": 20.0, "Si": 80.0}, "method": "One cell of this glass, which learned potentials quenched from the melt and DFT then relaxed. One cell's values scatter about the glass's. Springs hindered gas molecules from forming while it was hot, and where there is Si they also hinder any O from bonding to C or H. The density is an input. So fast a quench leaves far more dangling bonds than a real film has, and the composition may really crystallise or unmix. VASP then calculated the cells in r²SCAN+rVV10 at one k-point, without spin. A cell counts as relaxed if no force is over 0.15 eV/Å. A learned potential proposes how the ions follow a strain or a field, and directions in which it slides are pinned. That can leave one cell's modulus a fifth too high. The moduli are Voigt's averages, an upper bound. Neighbours are counted within 0.4 Å of the sum of their covalent radii but not across four-membered rings, and their means are over the atoms other than hydrogen. The mean bond length averages each kind of bond's median, and leaves out bonds to hydrogen. The formation energy is from the elements' crystals and molecules, whose runs had their own cutoff and k-meshes, with no correction. The electrons' responses are plain r²SCAN's. The spectrum is of independent electrons on a finer mesh, with the empty bands raised by HSE06's shift. The index is at 633 nm, from ε∞ in a finite field, with that spectrum's dispersion. A defect's absorption can pull a cell's index below √ε∞.", "check_against_measurements": {"summary": "Against measurements on deposited films, at their measured densities, this method's mean error, and its root-mean-square error in a change, were: Young's modulus 15% high and 31% (9 cases, and 4 with no value); index 31% high and 76% (10 cases, and 7 with no value); dielectric constant κ 4% low and 23% (13 cases, and 1 with no value). Over amorphous materials of all sorts, they were 1% high and 2% for 50 bond lengths, and 1% high and 13% for 53 coordination numbers. The index did no better than predicting no change. No formation energy or thermal conductivity was compared.", "properties": {"Young's modulus": {"bar": "missed, with an error in a change of 31%, against a bar of 22% and 143% for predicting no change", "least_change_taken_as_resolved": "37%"}, "dielectric constant κ": {"bar": "missed, with an error in a change of 23%, against a bar of 15% and 40% for predicting no change", "least_change_taken_as_resolved": "27%"}, "mean bond length": {"bar": "missed, with an error in a change of 2.7% among films, against a bar of 2% and 22% for predicting no change", "least_change_taken_as_resolved": "4%"}, "mean coordination number": {"bar": "missed, with an error in a change of 13% (15% among films), against a bar of 10% and 69% for predicting no change", "least_change_taken_as_resolved": "17%"}}, "failed": {"refractive index": "an error in a change of 76%, against a bar of 3.5% and 18% for predicting no change"}}, "atoms_in_the_cell": {"H": 24, "Si": 95}, "density_g_per_cm3": 2.196, "youngs_modulus_gpa": 97.246, "mean_coordination": 4.032, "mean_bond_length_angstrom": 2.343, "formation_energy_ev_per_atom": 0.229, "pressure_gpa": 1.591, "bulk_modulus_gpa": 68.071, "shear_modulus_gpa": 38.531, "hse06_gap_between_levels_at_gamma_ev": 0.285, "failures": ["It gave no response to a field. Its gap in r²SCAN is under 0.25 eV, which is too narrow for a finite field."], "structure_from_the_learned_potential": {"cubic_cell_side_angstrom": 12.674, "positions_angstrom": {"H": [[1.894, 4.128, 8.07], [1.686, 9.312, 3.144], [11.472, 1.369, 5.087], [6.563, 10.693, 6.123], [12.527, 12.249, 8.153], [0.516, 11.058, 0.484], [11.63, 6.918, 10.993], [5.932, 2.646, 1.483], [5.053, 12.498, 6.569], [7.861, 5.896, 3.822], [11.43, 1.244, 9.783], [9.783, 11.212, 9.034], [2.54, 8.596, 5.973], [5.741, 7.145, 2.798], [10.46, 3.462, 10.816], [10.852, 1.948, 0.575], [7.243, 8.602, 12.368], [2.779, 0.349, 7.884], [1.274, 10.243, 5.426], [2.132, 2.977, 10.947], [11.588, 1.605, 3.0], [9.129, 0.97, 10.257], [12.548, 3.079, 10.192], [1.503, 9.248, 12.557]], "Si": [[2.596, 9.07, 11.541], [2.272, 1.205, 9.005], [4.64, 8.272, 8.386], [1.214, 2.846, 7.736], [11.943, 4.09, 5.025], [2.611, 6.656, 11.688], [6.929, 0.338, 7.943], [0.628, 11.569, 5.162], [10.147, 8.136, 0.074], [12.061, 7.706, 1.4], [4.515, 3.117, 5.899], [4.708, 6.011, 5.267], [7.66, 6.813, 9.491], [5.502, 3.1, 11.151], [5.225, 4.215, 3.866], [7.405, 9.555, 11.194], [7.194, 1.211, 4.122], [8.589, 2.799, 3.112], [10.659, 5.552, 8.363], [9.572, 4.525, 10.256], [2.487, 5.979, 4.563], [2.977, 0.142, 12.143], [9.295, 6.078, 6.398], [7.993, 8.02, 5.78], [8.021, 3.976, 6.44], [10.605, 6.265, 2.532], [7.702, 5.889, 0.577], [2.525, 0.188, 5.114], [4.151, 1.317, 10.414], [5.883, 12.559, 2.709], [11.004, 6.177, 4.818], [5.642, 6.523, 12.473], [5.611, 8.006, 6.135], [12.114, 7.003, 9.585], [6.094, 11.392, 11.494], [10.78, 10.835, 10.085], [9.552, 10.175, 11.915], [0.067, 8.966, 3.242], [6.232, 10.321, 3.249], [11.022, 0.498, 0.263], [6.993, 0.01, 0.595], [1.472, 5.909, 9.858], [5.312, 12.175, 9.456], [10.452, 0.73, 5.96], [1.138, 6.368, 0.774], [0.351, 4.198, 0.495], [8.438, 1.62, 9.107], [1.803, 3.088, 2.016], [3.791, 4.318, 1.861], [0.121, 12.183, 1.391], [7.832, 11.353, 6.567], [9.201, 11.814, 0.908], [8.241, 9.045, 3.549], [4.217, 4.791, 12.233], [2.332, 2.371, 5.759], [1.752, 10.212, 9.66], [6.799, 5.036, 8.17], [9.051, 6.421, 11.426], [3.492, 12.454, 3.058], [11.703, 3.671, 7.333], [2.813, 6.389, 2.337], [8.99, 9.503, 7.27], [8.804, 12.374, 4.747], [1.338, 12.374, 10.524], [4.579, 4.97, 7.356], [8.759, 7.511, 1.86], [2.927, 6.512, 8.117], [2.075, 0.802, 1.53], [9.724, 2.45, 7.322], [4.695, 9.687, 1.608], [8.507, 3.722, 0.958], [0.92, 3.845, 10.912], [6.488, 1.964, 6.25], [6.764, 2.309, 0.276], [4.721, 9.842, 4.992], [4.074, 10.708, 12.337], [11.981, 11.116, 3.286], [1.715, 7.369, 6.218], [3.802, 10.505, 8.498], [10.823, 4.2, 1.394], [11.31, 9.549, 6.986], [7.506, 4.489, 4.179], [7.436, 9.002, 8.901], [5.748, 7.737, 10.433], [12.287, 8.053, 5.409], [11.844, 11.817, 6.898], [12.293, 9.29, 9.074], [3.936, 11.518, 6.394], [3.205, 10.104, 3.252], [4.762, 7.443, 1.704], [9.627, 10.952, 3.116], [7.403, 3.567, 9.835], [11.752, 0.159, 10.748], [1.443, 3.867, 4.242], [10.895, 2.883, 3.322]]}}, "structure_relaxed_by_dft": {"cubic_cell_side_angstrom": 12.674, "positions_angstrom": {"H": [[1.886, 4.175, 8.023], [1.707, 9.398, 3.036], [11.455, 1.389, 5.112], [6.57, 10.611, 6.112], [12.565, 12.241, 8.131], [0.474, 11.066, 0.424], [11.671, 6.885, 11.017], [5.98, 2.68, 1.565], [5.071, 12.455, 6.495], [7.897, 5.891, 3.826], [11.401, 1.232, 9.733], [9.821, 11.212, 8.966], [2.598, 8.636, 5.946], [5.693, 7.21, 2.967], [10.525, 3.452, 10.788], [10.809, 1.948, 0.541], [7.16, 8.641, 12.365], [2.806, 0.415, 7.849], [1.266, 10.236, 5.333], [2.167, 3.004, 11.035], [11.672, 1.619, 2.992], [9.097, 0.845, 10.247], [12.604, 3.032, 10.201], [1.491, 9.274, 12.566]], "Si": [[2.583, 9.083, 11.544], [2.283, 1.239, 8.986], [4.885, 8.395, 8.355], [1.202, 2.873, 7.734], [11.931, 4.106, 5.039], [2.599, 6.67, 11.686], [6.881, 0.331, 7.909], [0.615, 11.576, 5.125], [10.122, 8.136, 0.07], [12.068, 7.743, 1.36], [4.504, 3.097, 5.899], [4.731, 5.931, 5.31], [7.592, 6.705, 9.553], [5.496, 3.134, 11.178], [5.234, 4.179, 3.845], [7.315, 9.572, 11.162], [7.184, 1.22, 4.113], [8.622, 2.773, 3.151], [10.672, 5.586, 8.349], [9.611, 4.511, 10.253], [2.504, 5.95, 4.621], [2.946, 0.174, 12.139], [9.31, 6.081, 6.375], [8.013, 8.026, 5.767], [8.009, 3.952, 6.44], [10.618, 6.321, 2.537], [7.715, 5.838, 0.653], [2.519, 0.189, 5.113], [4.133, 1.368, 10.433], [5.903, 12.548, 2.708], [11.028, 6.214, 4.823], [5.65, 6.463, 12.625], [5.604, 7.97, 6.043], [12.144, 6.991, 9.603], [6.062, 11.438, 11.464], [10.791, 10.822, 10.049], [9.5, 10.145, 11.84], [0.059, 8.963, 3.223], [6.222, 10.319, 3.258], [10.994, 0.502, 0.229], [6.96, 0.04, 0.57], [1.511, 5.895, 9.834], [5.265, 12.221, 9.442], [10.431, 0.728, 5.978], [1.149, 6.384, 0.791], [0.335, 4.218, 0.494], [8.417, 1.557, 9.12], [1.765, 3.106, 2.02], [3.766, 4.309, 1.864], [0.107, 12.184, 1.362], [7.809, 11.328, 6.567], [9.163, 11.807, 0.851], [8.241, 9.055, 3.539], [4.168, 4.8, 12.247], [2.314, 2.367, 5.758], [1.767, 10.215, 9.641], [6.78, 4.949, 8.184], [9.046, 6.37, 11.474], [3.487, 12.486, 3.05], [11.683, 3.671, 7.351], [2.795, 6.386, 2.391], [8.983, 9.508, 7.306], [8.785, 12.363, 4.749], [1.34, 12.389, 10.485], [4.552, 4.904, 7.423], [8.734, 7.519, 1.858], [3.033, 6.577, 8.166], [2.051, 0.826, 1.532], [9.696, 2.444, 7.348], [4.722, 9.688, 1.573], [8.543, 3.688, 1.003], [0.938, 3.851, 10.923], [6.481, 1.964, 6.244], [6.75, 2.351, 0.309], [4.662, 9.803, 4.932], [4.05, 10.742, 12.334], [11.957, 11.129, 3.258], [1.779, 7.413, 6.246], [3.817, 10.523, 8.478], [10.84, 4.234, 1.432], [11.3, 9.542, 6.987], [7.515, 4.488, 4.19], [7.355, 8.875, 8.846], [5.74, 7.656, 10.593], [12.335, 8.058, 5.428], [11.854, 11.812, 6.887], [12.315, 9.271, 9.07], [3.939, 11.489, 6.355], [3.19, 10.138, 3.171], [4.755, 7.441, 1.817], [9.611, 10.96, 3.081], [7.428, 3.523, 9.865], [11.745, 0.166, 10.715], [1.426, 3.866, 4.255], [10.928, 2.874, 3.335]]}}, "run_times": ["melt and quenches on learned NEPs in LAMMPS, and an anneal on PET-MAD-S 1.6, 6 runs (113 to 119 atoms): 5,018 to 6,293 s each on 4 vCPUs (AMD EPYC).", "r²SCAN+rVV10 relaxation in VASP, 6 runs (113 to 119 atoms): 336 to 1,325 s each on 16 vCPUs (AMD EPYC).", "r²SCAN response to a field in VASP, with no result: 64 s on 16 vCPUs (AMD EPYC).", "r²SCAN+rVV10 elastic constants in VASP, 6 runs (113 to 119 atoms): 514 to 966 s each on 16 vCPUs (AMD EPYC, Intel Xeon).", "HSE06 levels in VASP, 4 runs (113 to 119 atoms): 66 to 95 s each on 16 vCPUs (AMD EPYC, Intel Xeon).", "r²SCAN optical spectrum in VASP, 4 runs (113 to 119 atoms): 215 to 362 s each on 16 vCPUs (AMD EPYC, Intel Xeon).", "r²SCAN response to a field in VASP, 3 runs (113 to 119 atoms): 749 to 1,468 s each on 16 vCPUs (AMD EPYC, Intel Xeon).", "r²SCAN+rVV10 force constants in VASP, 3 runs (113 to 119 atoms): 487 to 523 s each on 16 vCPUs (AMD EPYC)."]}